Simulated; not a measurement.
{"formula": "Mg5Ag", "space_group": "P-62m", "property": "plasma frequency and Fermi velocity", "method": {"name": "r²SCAN", "program": "The DFT code and BoltzTraP2 26.3.1", "known_error": "In our tests on 28 metals, its plasma frequencies missed the measured ones by 13% in the median and were mostly too high, most of all in the magnets Fe and FeSn, at 1.7 and 2.6 times the measured."}, "notes": ["BoltzTraP2 interpolated the bands from 330 irreducible k-points. The sums over the Fermi surface are at 300 K, without spin–orbit coupling. The plasma frequency is Drude's, unscreened. All electrons are taken to have one mean free path λ, which isn't calculated. Correlations that make electrons heavier are left out."], "structure": {"cell": {"a": 5.38, "c": 4.932}, "sites": [["Mg", "2c", "1/3", "2/3", 0], ["Mg", "3g", 0.3212, 0, 0.5], ["Ag", "1a", 0, 0, 0]], "relaxed_in": "r²SCAN", "starting_structure": "a calculated one from the Open Quantum Materials Database"}, "values": {"plasma_frequency_eV": 5.84, "rms_fermi_velocity_1e5_m_per_s": 10.0, "resistivity_times_mean_free_path_1e-16_ohm_m2": 15.2, "lowest_plasma_frequency_eV": 5.47, "highest_plasma_frequency_eV": 6.52, "resistivity_times_mean_free_path_along_best_axis_1e-16_ohm_m2": 12.8, "resistivity_times_mean_free_path_along_worst_axis_1e-16_ohm_m2": 16.8}, "ground_state": {"method": "r²SCAN", "program": "dft", "energy_above_hull_meV_per_atom": 29, "magnetic_order": "none"}, "notes_on_the_results": {"notes": ["The plasma frequency is 5.47 eV in the ab plane and 6.52 along c, with a root mean square of 5.84. On their own k-mesh, these sums have 0.27 states per eV and atom at the Fermi level.", "The resistivity times λ is 16.8 × 10⁻¹⁶ Ω m² in the ab plane and 12.8 along c, with a harmonic mean of 15.2."]}, "run_times": {"this_property": ["r²SCAN single point with band energies, 2 runs (6 atoms, 8×8×8 k-mesh): 11 s (bands at 133 k-points) and 14 s (bands at 72 k-points) on 4 vCPUs (AMD EPYC).", "r²SCAN single point with band energies, 3 runs (6 atoms, 8×8×8 k-mesh): from 7 s (bands at 330 k-points) to 14 s (bands at 320 k-points) on 16 vCPUs (AMD EPYC), summing to 32 s.", "BoltzTraP2, band interpolation and Boltzmann transport, 3 runs (6 atoms, 7 bands): from 12 s (72 irreducible k-points) to 14 s (330 irreducible k-points) on 4 vCPUs (Intel Xeon), summing to 38 s.", "Together these used 13 vCPU-minutes."]}}